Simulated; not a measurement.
{"material": "amorphous Zn₆₂Ga₁₇Si₁₂In₉ oxide", "family": "amorphous oxide semiconductors", "design": {"base": "Zn", "second": "Ga", "second_percent": 17, "third": "Si", "third_percent": 12, "fourth": "In", "fourth_percent": 9}, "nominal_atomic_percent": {"Ga": 7.56, "In": 4.0, "O": 55.56, "Si": 5.33, "Zn": 27.56}, "method": "One cell of this glass, which learned potentials quenched from the melt and DFT then relaxed. One cell's values scatter about the glass's. Springs kept the hot anions from pairing. So fast a quench leaves more disorder than a real glass has, and the composition may really crystallise or unmix. VASP then calculated the cells in r²SCAN+rVV10 at one k-point, without spin. A cell counts as relaxed if no force is over 0.15 eV/Å. A learned potential proposes how the ions follow a strain or a field, and directions in which it slides are pinned. That can leave one cell's modulus a fifth too high. The moduli are Voigt's averages, an upper bound. Neighbours are counted within 1.32 times the cation's usual distance to its three nearest anions, and their means are over the cations. The mean bond length averages each kind of bond's median. The formation energy is from the elements' crystals and molecules, whose runs had their own cutoff and k-meshes, with no correction. The electrons' responses are plain r²SCAN's. The spectrum is of independent electrons on a finer mesh, with the empty bands raised by HSE06's shift. Tauc's line is fitted where α is 30,000 to 200,000 per cm, and no gap is given where it ends well below the cells' lowest transitions. The index is at 633 nm, from ε∞ in a finite field, with that spectrum's dispersion.", "check_against_measurements": {"summary": "Against measurements on dense films and bulk glasses of oxides and oxynitrides, this method's mean error, and its root-mean-square error in a change, were: density 1% low and 5% (45 cases); Young's modulus 18% low and 21% (29 cases); index 1% high and 3% (34 cases); dielectric constant κ 3% low and 37% (76 cases); Tauc gap 13% low and 23% (31 cases, and 1 with no value). Over amorphous materials of all sorts, they were 1% high and 2% for 50 bond lengths, and 1% high and 13% for 53 coordination numbers. No formation energy or thermal conductivity was compared.", "properties": {"density": {"bar": "met", "least_change_taken_as_resolved": "12%"}, "Young's modulus": {"bar": "missed, with an error in a change of 21% (23% among films), against a bar of 11% and 64% for predicting no change", "least_change_taken_as_resolved": "26%"}, "refractive index": {"bar": "missed, with an error in a change of 4.1% among films, against a bar of 3.5% and 19% for predicting no change", "least_change_taken_as_resolved": "7%"}, "dielectric constant κ": {"bar": "missed, with an error in a change of 37% (45% among films), against a bar of 15% and 90% for predicting no change", "least_change_taken_as_resolved": "57%"}, "mean bond length": {"bar": "missed, with an error in a change of 2.7% among films, against a bar of 2% and 22% for predicting no change", "least_change_taken_as_resolved": "4%"}, "mean coordination number": {"bar": "missed, with an error in a change of 13% (15% among films), against a bar of 10% and 69% for predicting no change", "least_change_taken_as_resolved": "17%"}}}, "atoms_in_the_cell": {"Ga": 8, "In": 4, "O": 56, "Si": 5, "Zn": 28}, "density_g_per_cm3": 5.256, "youngs_modulus_gpa": 99.042, "mean_coordination": 4.378, "mean_bond_length_angstrom": 1.957, "formation_energy_ev_per_atom": -1.88, "bulk_modulus_gpa": 93.82, "shear_modulus_gpa": 37.401, "failures": [], "structure_from_the_learned_potential": {"cubic_cell_side_angstrom": 10.756, "positions_angstrom": {"Ga": [[1.902, 3.003, 1.881], [2.815, 8.468, 2.185], [4.066, 0.416, 1.393], [1.267, 0.188, 3.249], [8.169, 4.867, 2.179], [4.327, 5.431, 9.061], [4.212, 8.233, 10.098], [6.925, 10.338, 0.702]], "In": [[5.68, 9.453, 4.015], [8.76, 1.275, 9.169], [8.851, 9.617, 3.182], [6.899, 1.796, 2.692]], "O": [[6.412, 7.277, 4.392], [5.483, 9.204, 0.227], [9.401, 5.599, 1.003], [1.803, 0.048, 7.406], [9.38, 4.069, 6.912], [1.565, 8.978, 9.155], [4.111, 1.669, 8.214], [1.605, 8.333, 6.57], [7.167, 7.986, 7.635], [4.701, 3.875, 9.893], [0.951, 2.937, 7.874], [6.939, 9.256, 2.325], [4.442, 7.116, 2.534], [5.299, 6.718, 9.933], [4.742, 5.105, 4.091], [2.519, 5.852, 8.977], [4.401, 9.048, 8.468], [5.777, 1.035, 1.058], [1.845, 4.382, 3.058], [1.495, 9.819, 1.854], [8.91, 4.916, 3.804], [6.735, 2.102, 9.186], [6.287, 0.465, 7.245], [2.803, 7.814, 0.435], [3.321, 1.875, 2.334], [4.047, 9.803, 2.622], [7.049, 5.323, 5.97], [3.093, 0.505, 10.55], [4.617, 8.76, 5.63], [2.046, 7.564, 3.636], [8.137, 2.106, 4.451], [2.437, 0.331, 4.657], [6.012, 3.075, 6.885], [6.642, 5.959, 2.187], [10.114, 9.324, 7.794], [9.451, 2.816, 10.363], [8.42, 0.541, 1.783], [9.398, 1.496, 7.233], [3.273, 3.012, 5.561], [1.885, 3.298, 0.079], [8.011, 7.676, 0.159], [7.734, 10.227, 9.728], [9.685, 7.205, 5.767], [4.471, 5.843, 7.167], [1.276, 5.65, 5.915], [10.424, 10.557, 4.106], [10.525, 7.928, 0.131], [5.684, 0.913, 4.189], [0.489, 1.829, 2.448], [9.364, 7.706, 2.568], [7.525, 4.978, 9.391], [7.318, 3.416, 1.505], [0.298, 2.613, 5.444], [10.661, 5.722, 8.978], [10.351, 0.193, 10.3], [7.78, 9.714, 5.063]], "Si": [[10.377, 2.748, 6.937], [5.572, 6.297, 3.381], [0.988, 9.397, 7.696], [5.732, 1.851, 7.918], [9.359, 7.246, 1.018]], "Zn": [[9.995, 1.717, 4.119], [1.33, 10.241, 10.734], [1.633, 4.001, 4.951], [1.231, 4.271, 9.301], [3.379, 10.61, 8.666], [8.697, 8.76, 6.534], [0.625, 7.298, 4.843], [1.297, 7.133, 9.954], [2.326, 1.836, 6.78], [10.37, 5.819, 7.058], [6.292, 9.598, 8.386], [3.859, 1.659, 4.24], [9.521, 9.231, 9.764], [3.431, 2.439, 10.037], [9.974, 1.533, 0.959], [7.251, 0.776, 5.61], [2.572, 6.509, 7.068], [6.251, 7.657, 1.193], [7.183, 6.899, 9.268], [5.709, 7.276, 6.413], [7.338, 4.431, 7.616], [6.524, 3.569, 10.504], [2.959, 5.867, 3.272], [8.212, 6.496, 4.742], [8.132, 3.867, 5.216], [4.832, 4.303, 5.884], [9.378, 4.668, 9.986], [2.898, 9.458, 5.533]]}}, "structure_relaxed_by_dft": {"cubic_cell_side_angstrom": 10.706, "positions_angstrom": {"Ga": [[1.897, 3.011, 1.849], [2.812, 8.432, 2.194], [4.063, 0.262, 1.34], [1.376, 0.307, 3.176], [8.194, 4.781, 2.167], [4.33, 5.434, 9.123], [4.067, 8.268, 10.04], [6.841, 10.316, 0.69]], "In": [[5.739, 9.398, 4.06], [8.72, 1.228, 9.092], [8.85, 9.612, 3.126], [6.866, 1.775, 2.707]], "O": [[6.492, 7.264, 4.27], [5.179, 9.336, 0.367], [9.382, 5.572, 0.985], [1.683, 0.078, 7.491], [9.308, 4.061, 6.866], [1.566, 8.872, 9.156], [4.168, 1.706, 8.201], [1.629, 8.284, 6.57], [7.163, 7.954, 7.601], [4.7, 3.892, 9.98], [0.883, 2.882, 7.835], [6.902, 9.215, 2.279], [4.477, 7.062, 2.497], [5.269, 6.806, 9.965], [4.74, 5.121, 4.16], [2.513, 5.822, 8.981], [4.335, 9.047, 8.411], [5.709, 1.102, 1.08], [1.87, 4.405, 3.024], [1.514, 9.787, 1.831], [8.982, 4.873, 3.777], [6.762, 2.126, 9.118], [6.305, 0.474, 7.179], [2.748, 7.69, 0.49], [3.104, 1.649, 2.386], [4.006, 9.755, 2.777], [7.101, 5.453, 5.965], [3.042, 0.506, 10.478], [4.663, 8.597, 5.622], [2.149, 7.614, 3.761], [8.109, 2.179, 4.416], [2.403, 0.289, 4.757], [6.033, 3.084, 6.803], [6.619, 5.801, 2.155], [10.058, 9.236, 7.796], [9.459, 2.813, 10.203], [8.374, 0.547, 1.752], [9.26, 1.469, 7.107], [3.214, 2.935, 5.491], [1.9, 3.306, 0.058], [7.897, 7.648, 0.229], [7.616, 10.145, 9.672], [9.673, 7.196, 5.725], [4.484, 5.765, 7.209], [1.309, 5.625, 5.908], [10.44, 10.555, 4.009], [10.418, 7.92, 0.188], [5.707, 0.89, 4.213], [0.434, 1.907, 2.404], [9.273, 7.628, 2.635], [7.446, 4.997, 9.363], [7.419, 3.307, 1.473], [0.305, 2.571, 5.412], [10.606, 5.73, 8.93], [10.247, 0.184, 10.245], [7.81, 9.698, 5.022]], "Si": [[10.279, 2.73, 6.893], [5.607, 6.235, 3.358], [0.988, 9.322, 7.701], [5.757, 1.861, 7.855], [9.261, 7.207, 1.059]], "Zn": [[9.938, 1.748, 4.028], [1.289, 10.217, 10.661], [1.615, 4.004, 4.911], [1.217, 4.225, 9.21], [3.359, 10.659, 8.557], [8.672, 8.715, 6.505], [0.668, 7.289, 4.882], [1.226, 7.054, 9.962], [2.064, 1.62, 6.412], [10.307, 5.805, 7.013], [6.207, 9.54, 8.236], [3.894, 1.559, 4.235], [9.411, 9.165, 9.731], [3.447, 2.423, 9.98], [9.891, 1.591, 0.925], [7.42, 0.824, 5.65], [2.599, 6.487, 7.086], [6.081, 7.622, 1.165], [7.151, 6.912, 9.239], [5.803, 7.088, 6.328], [7.277, 4.467, 7.58], [6.518, 3.535, 10.493], [2.994, 5.865, 3.308], [8.318, 6.564, 4.519], [8.05, 3.943, 5.182], [4.665, 4.211, 5.927], [9.308, 4.667, 9.904], [2.915, 9.188, 5.288]]}}, "run_times": ["melt and quench on the learned potential PET-MAD-S 1.6 (with VASP's single points, to correct its pressure), 6 runs (97 to 104 atoms): 2,942 to 4,576 s each on 16 vCPUs (AMD EPYC, Intel Xeon).", "r²SCAN+rVV10 relaxation in VASP, 6 runs (97 to 104 atoms): 1,787 to 4,850 s each on 16 vCPUs (AMD EPYC).", "r²SCAN response to a field in VASP, 4 runs (97 to 101 atoms): 1,390 to 4,243 s each on 16 vCPUs (AMD EPYC, Intel Xeon).", "r²SCAN+rVV10 force constants in VASP, 4 runs (97 to 101 atoms): 2,010 to 2,131 s each on 16 vCPUs (AMD EPYC).", "r²SCAN+rVV10 elastic constants in VASP, 6 runs (97 to 104 atoms): 2,436 to 4,739 s each on 16 vCPUs (AMD EPYC, Intel Xeon).", "HSE06 levels in VASP, 4 runs (97 to 101 atoms): 251 to 316 s each on 16 vCPUs (AMD EPYC, Intel Xeon).", "r²SCAN optical spectrum in VASP, 4 runs (97 to 101 atoms): 1,119 to 2,301 s each on 16 vCPUs (AMD EPYC, Intel Xeon)."]}